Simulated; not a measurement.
{"formula": "Rb3AuBrCl", "space_group": "P2_1/m", "property": "orbital make-up of the electronic states", "method": {"name": "r²SCAN+rVV10, with Löwdin's projections of the states", "program": "our DFT code", "known_error": "In our tests on 61 crystals, our DFT code and VASP agreed within 0.05 eV on a centre and 1 point on a share nine times in ten, but another choice of orbitals often changes a share by 10 to 60% of itself, and typically moves a centre by 0.1 eV, or by 0.3 for an early metal's d and 0.7 for a metal's p."}, "notes": ["Our DFT code projects the states on free atoms' orbitals, made orthogonal by Löwdin's method, and our own script averages over energy, so counts and shares are approximate.", "A shell's centre is the mean energy of the middle 80% of its filled states, over all its element's atoms, and its marks are the means around their 10% and 90% points. Its count includes its share of the bonds, so a formally empty shell has one too.", "Energies are from the valence-band top, and states are counted down to −12 eV, or −17 for Rb 4p, Br 4p and Cl 3p. A shell may have gaps between its marks, so its centre is a mean and needn't be a level. Weight in a distant band can pull a mark far out, and the centre too.", "The shares of the highest filled and the lowest empty state are means over any states that are degenerate with them. Those within 0.3 eV can differ, since a flatter band nearby can outweigh that state.", "These states are calculated without spin–orbit coupling, which would split Au 5d, Br 4p and Rb 4p.", "The remaining notes are on the crystal's structure and ground state.", "In our tests on compounds of Rh, Ir, Pd, Pt or Au with oxygen or a halogen, the gap in r²SCAN+rVV10 was typically 30 to 50% narrower than HSE06's, which may itself be too wide."], "caution": "Some of these results are doubtful; see the notes after them.", "structure": {"cell": {"a": 8.214, "b": 4.491, "c": 12.856, "beta": 102.42}, "sites": [["Rb", "2e", 0.05, 0.25, 0.155], ["Rb", "2e", 0.2631, 0.25, 0.4925], ["Rb", "2e", 0.5542, 0.25, 0.1548], ["Au", "2e", 0.6429, 0.25, 0.7001], ["Br", "2e", 0.8693, 0.25, 0.3588], ["Cl", "2e", 0.2335, 0.25, 0.9541]], "relaxed_in": "r²SCAN+rVV10", "starting_structure": "a calculated one from the Alexandria database"}, "values": {"filled_shells": {"Rb 4p": {"electrons_per_atom": 6.0, "centre_eV": -9.86, "lower_mark_eV": -10.0, "upper_mark_eV": -9.7}, "Au 5d": {"electrons_per_atom": 10.0, "centre_eV": -1.13, "lower_mark_eV": -1.3, "upper_mark_eV": -1.0}, "Br 4p": {"electrons_per_atom": 5.8, "centre_eV": -1.09, "lower_mark_eV": -1.4, "upper_mark_eV": -0.7}, "Cl 3p": {"electrons_per_atom": 5.8, "centre_eV": -1.95, "lower_mark_eV": -2.1, "upper_mark_eV": -1.7}}, "shares_within_0.3_eV_of_the_valence_band_top_percent": {"Br 4p": 5, "Au 5d": 3, "Cl 3p": 1, "the rest": 92}, "shares_within_0.3_eV_of_the_conduction_band_bottom_percent": {"Br 4p": 2, "Cl 3p": 1, "the rest": 96}, "shares_of_the_highest_filled_state_percent": {"Au 5d": 4, "Br 4p": 4, "the rest": 91}, "shares_of_the_lowest_empty_state_percent": {"Br 4p": 5, "the rest": 95}}, "ground_state": {"method": "r²SCAN+rVV10", "program": "our DFT code", "energy_above_hull_meV_per_atom": 92, "magnetic_order": "none"}, "notes_on_the_results": {"notes": ["The highest energy at which Rb 4p holds most of the states is −9.57 eV, and the next band begins 7.35 eV above that.", "The rest of the states lies in shells that aren't named, such as most elements' outer s, or in no orbital, as between the atoms. At the valence-band top and conduction-band bottom it is so large that the named shells are a poor description. Most metals' empty p shells aren't projected on, so their neighbours' counts and shares take in part of that weight."]}, "run_times": {"this_property": ["Our DFT code, r²SCAN+rVV10 single point with density of states (12 atoms, 54 k-points, 455-point k-mesh for the density of states): 56 s on 16 vCPUs (Intel Xeon)."]}}